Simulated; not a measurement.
{"formula": "GaMo4Te4Se4", "space_group": "F-43m", "property": "phonon spectrum", "method": {"name": "harmonic phonons by finite displacements in r²SCAN", "program": "Our DFT code for the forces and phonopy 4.13 for the interpolation, with our own scripts for the force constants and sums", "known_error": "In our tests of r²SCAN, 11 of 136 crystals with a measured structure had an imaginary mode, and in 7 crystals whose lowest mode was at 20i to 73i cm⁻¹, VASP's lay within 9 cm⁻¹ of it."}, "notes": ["Those differ slightly, which adds to the error of any difference between the runs, and can by itself fail a check.", "The force constants are from frozen waves at 5 distinct wavevectors, on a superlattice that is at least 15 Å across.", "Its magnetic state has less symmetry than its space group, as has any distortion that comes with it, which can split modes, and where it makes two kinds of one named point, the softer is listed.", "The zone's boundary is listed only where a wave doubles the cell.", "The dispersion's lines are in the reciprocal axes of the conventional cell, and run from Γ up to the wave that doubles the primitive cell. A point with * is interpolated, which is least sure for the lowest branches, and can make a real mode imaginary. The moments make some equivalent directions unlike. Each line is only one of those, and its indices don't say which. Without the LO–TO splitting, its longitudinal modes may be too low at ζ = 0, and any interpolated point is less sure.", "A negative frequency is an imaginary one.", "The values leave out spin–orbit coupling.", "The remaining notes are on the crystal's structure and ground state.", "r²SCAN can choose the wrong magnetic order, or give one to a crystal that really has none."], "caution": "Some of these results are doubtful; see the notes after them.", "values": {"has_imaginary_modes": true, "most_imaginary_frequency_cm-1": -126, "most_imaginary_at": "X", "highest_frequency_cm-1": 328, "optical_frequencies_at_gamma_cm-1": [-112, 85, 85, 85, 93, 95, 96, 105, 109, 109, 110, 125, 127, 136, 139, 143, 147, 181, 186, 194, 210, 219, 221, 224, 237, 241, 243, 249, 253, 267, 273, 275, 289, 318, 324, 328], "frequencies_at_zone_boundary_cm-1": {"X": [-126, 63, 63, 72, 77, 88, 90, 98, 99, 103, 111, 111, 114, 118, 121, 122, 131, 133, 133, 146, 170, 176, 184, 209, 214, 223, 225, 233, 239, 247, 249, 256, 269, 274, 279, 286, 316, 321, 327], "L": [-120, 47, 50, 68, 73, 77, 92, 102, 106, 111, 112, 112, 114, 117, 118, 123, 123, 136, 138, 144, 174, 178, 184, 210, 216, 222, 227, 234, 239, 247, 248, 258, 268, 276, 277, 285, 315, 323, 327]}, "dispersion_cm-1": {"(ζ, 0, 0)": {"ζ = 0": [-112, 0, 0, 0, 85, 85, 85, 93, 95, 96, 105, 109, 109, 110, 125, 127, 136, 139, 143, 147, 181, 186, 194, 210, 219, 221, 224, 237, 241, 243, 249, 253, 267, 273, 275, 289, 318, 324, 328], "ζ = 1/2*": [-120, 38, 44, 60, 80, 81, 86, 95, 99, 102, 103, 112, 114, 115, 124, 127, 132, 132, 138, 149, 179, 181, 187, 209, 216, 224, 224, 235, 241, 244, 249, 254, 268, 275, 276, 287, 317, 323, 328], "ζ = 1": [-126, 63, 63, 72, 77, 88, 90, 98, 99, 103, 111, 111, 114, 118, 121, 122, 131, 133, 133, 146, 170, 176, 184, 209, 214, 223, 225, 233, 239, 247, 249, 256, 269, 274, 279, 286, 316, 321, 327]}, "(ζ, ζ, 0)": {"ζ = 0": [-112, 0, 0, 0, 85, 85, 85, 93, 95, 96, 105, 109, 109, 110, 125, 127, 136, 139, 143, 147, 181, 186, 194, 210, 219, 221, 224, 237, 241, 243, 249, 253, 267, 273, 275, 289, 318, 324, 328], "ζ = 1/2*": [-116, 46, 57, 73, 75, 82, 88, 91, 98, 106, 112, 114, 117, 119, 123, 126, 127, 132, 133, 146, 175, 178, 184, 210, 215, 222, 226, 235, 239, 245, 249, 257, 268, 275, 277, 286, 317, 322, 327], "ζ = 1": [-112, 64, 66, 73, 76, 90, 93, 99, 102, 103, 109, 110, 112, 119, 122, 124, 133, 133, 135, 141, 170, 175, 180, 210, 213, 220, 226, 235, 237, 247, 249, 261, 268, 276, 277, 285, 317, 323, 324]}, "(ζ, ζ, ζ)": {"ζ = 0": [-112, 0, 0, 0, 85, 85, 85, 93, 95, 96, 105, 109, 109, 110, 125, 127, 136, 139, 143, 147, 181, 186, 194, 210, 219, 221, 224, 237, 241, 243, 249, 253, 267, 273, 275, 289, 318, 324, 328], "ζ = 1/12*": [-112, 10, 10, 21, 85, 85, 85, 93, 95, 96, 106, 109, 109, 110, 125, 127, 136, 138, 142, 147, 181, 186, 193, 210, 219, 221, 224, 237, 241, 243, 249, 253, 267, 273, 275, 288, 318, 324, 328], "ζ = 1/4*": [-112, 28, 31, 59, 80, 81, 83, 94, 99, 104, 107, 111, 111, 114, 126, 126, 134, 134, 138, 146, 179, 183, 186, 210, 217, 222, 224, 237, 241, 242, 250, 255, 267, 275, 276, 287, 318, 322, 327], "ζ = 1/2": [-111, 45, 50, 69, 74, 76, 92, 99, 106, 107, 112, 115, 117, 117, 120, 124, 124, 132, 136, 144, 175, 177, 184, 211, 215, 222, 224, 236, 240, 243, 250, 257, 266, 276, 276, 286, 318, 321, 327]}}, "density_of_states": {"bin_width_cm-1": 20, "percent_of_modes": [0, 1, 3, 7, 9, 14, 13, 3, 5, 3, 5, 10, 8, 8, 3, 3, 5], "percent_imaginary": 2.6}, "mean_frequency_cm-1": null, "zero_point_energy_meV_per_atom": null, "vibrational_entropy_J_per_K_mol_atoms": null, "isochoric_heat_capacity_J_per_K_mol_atoms": null}, "structure": {"cell": {"a": 10.74}, "sites": [["Ga", "4a", 0, 0, 0], ["Mo", "16e", 0.405, 0.405, 0.405], ["Te", "16e", 0.1372, 0.1372, 0.1372], ["Se", "16e", 0.6304, 0.6304, 0.6304]], "relaxed_in": "r²SCAN", "starting_structure": "a calculated one from the Materials Project"}, "ground_state": {"method": "r²SCAN", "program": "our DFT code", "energy_above_hull_meV_per_atom": 0, "magnetic_order": "ferromagnetic", "kind_of_order_is_decided_in_this_method": false}, "notes_on_the_results": {"notes": ["No Born charges could be had, so the LO–TO splitting is left out near Γ, and the top of each band of modes may be too low. So may the highest frequency, and any gap between the bands may be too wide or not be real.", "There are imaginary modes at 5 of the 5 wavevectors that were calculated. The lowest calculated mode is 126i cm⁻¹ at X. It has 60% of its kinetic energy on Mo and 37% on Se. So the crystal would distort at 0 K, unless zero-point motion prevents it. Heat can make such a structure stable, which harmonic phonons can't show.", "The sums over the modes don't count as values, since they need every mode to be real. With every imaginary mode, which is 2.6% of all, taken as a real one of the same size, the sums over the zone give a mean frequency of 174 cm⁻¹, a zero-point energy of 32.4 meV per atom, and at 298 K an entropy of 33.2 and a heat capacity of 23.3 J/(K·mol of atoms). The lowest gap in the spectrum runs from 149 to 169 cm⁻¹.", "The forces are those of its calculated ferromagnetic order at 0 K.", "The remaining notes are on the crystal's structure and ground state.", "The magnetic order is undecided, since the lowest states are too close to rank with confidence.", "A distortion to a lower symmetry strains the crystal by up to 0.9% and shifts atoms by up to 0.05 Å, which is averaged out in the structure that is given.", "In r²SCAN, a gap as narrow as this crystal's is often half the real one, or less."]}, "run_times": {"this_property": ["Our DFT code, r²SCAN single point, 106 runs (spin-polarised): from 40 s (13 atoms, 6×6×6 k-mesh) to 4.8 min (26 atoms, 108 k-points) on 16 vCPUs, summing to 4.8 h.", "Our DFT code, PBEsol+U single point, 3 runs (13 atoms, spin-polarised): from 25 s (16 k-points, light settings) to 35 s (3×3×3 k-mesh) on 4 vCPUs (AMD EPYC), summing to 85 s.", "Our DFT code, PBEsol+U search for the lowest filling of the orbitals, 2 runs (13 atoms, 2×2×2 k-mesh, spin-polarised, light settings): 13 s to 6.4 min each on 4 vCPUs (AMD EPYC).", "Our DFT code, PBEsol+U single point, 5 runs (13 atoms, spin-polarised): from 10 s (16 k-points, light settings) to 14 s (3×3×3 k-mesh) on 4 vCPUs (AMD EPYC), summing to 60 s.", "Our DFT code, PBEsol+U single point (13 atoms, 300 k-points, spin-polarised): 32 s on 16 vCPUs (AMD EPYC).", "Our DFT code, PBEsol+U relaxation, 2 runs (13 atoms, spin-polarised): 30 s (4×4×4 k-mesh, 9 steps) and 34 s (5×5×5 k-mesh, 6 steps) on 16 vCPUs (AMD EPYC).", "Our DFT code, PBEsol+U single point with band energies, 2 runs (13 atoms, 300 k-points, spin-polarised): 34 s (bands at 4 k-points) and 84 s (bands at 153 k-points) on 16 vCPUs (AMD EPYC).", "phonopy, phonon spectrum and thermal properties from given force constants (13 atoms): 2 s on 4 vCPUs (Intel Xeon).", "phonopy, phonon density of states from given force constants (13 atoms): 1 s on 4 vCPUs (Intel Xeon).", "phonopy, phonon dispersion from given force constants (13 atoms): 1 s on 4 vCPUs (Intel Xeon).", "Together these used 79 vCPU-hours."]}}